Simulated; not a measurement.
{"formula": "PrOBr", "space_group": "P4/nmm", "property": "point defect", "of": {"defect": "Zr on Pr's site"}, "method": {"name": "r²SCAN+rVV10 supercell at one k-point, searched from several starting structures in PBEsol, corrected for its size, and set against HSE06's band edges", "program": "VASP 6.6.1, with our DFT code for the band edges and the permittivity, and pydefect 0.10.1 for the correction"}, "notes": ["Charges from +1 to −1 were calculated, in a supercell of 48 atoms whose images lie 11.0 Å apart. There, at one mean-value k-point, away from Γ, VASP relaxed ten defect structures with PBEsol, and then, with r²SCAN+rVV10, the best at each charge that the defect held. A relaxation stops, often at its first step in the second functional, once it is predicted to gain under 4 meV more in the first or 8 meV in the second, and that gain is counted. One that runs out of steps may have up to 50 meV left. The size correction (after Kumagai and Oba) uses a static permittivity of 10.6 to 13.8 by axis.", "The competing phases have Pr only as trivalent, so a real phase with another valence could raise the defect's least cost.", "Where Zr has a partly filled d or f shell, its levels are less sure, since r²SCAN misplaces such a shell.", "The remaining notes are on the crystal's structure and ground state.", "Pr is calculated as trivalent, with its 4f electrons held in the core, so their moment and levels are left out. Its PAW file is pslibrary's, regenerated with an added f projector that was set by agreement with VASP.", "Pr's filled 4f level can really lie above the anions' bands, and narrow the gap greatly.", "The gap in r²SCAN+rVV10 is usually too narrow, unless a real 4f level lies inside it."], "caution": "Some of these results are doubtful; see the notes after them.", "values": {"host_band_gap_eV": 5.53, "stable_charges": [1, 0], "transition_levels": [{"charges": "+1/0", "above_valence_band_eV": 4.04, "below_conduction_band_eV": 1.49}], "formation_energy_with_fermi_level_at_valence_band_top_eV": {"+1": -3.03, "0": 1.01, "-1": 6.54}, "formation_energy_with_fermi_level_in_mid_gap_eV": -0.27, "growth_for_these_energies": {"favours_the_defect": "most", "chemical_potentials_from_elements_at_0_K_eV": {"Zr": -0.49, "Pr": -1.77}, "in_equilibrium_with": ["solid PrBr₃ from the Materials Project", "solid ZrO (structure by analogy)", "solid ZrO₂ from the Materials Project"]}, "unpaired_electrons_outside_4f_shells": {"+1": 0, "0": 1}, "capture_of_a_carrier": {"charge_before": 0, "captures": "hole", "zero_phonon_line_eV": 4.04, "relaxation_energy_eV": 0.64, "mean_phonon_energy_meV": 59, "huang_rhys_factor": 10.9, "classical_barrier_to_nonradiative_capture_eV": 4.5, "emission_peak_if_radiative_eV": 3.4, "emission_width_at_300_K_eV": 0.51}}, "structure": {"origin_choice": 2, "cell": {"a": 4.107, "c": 7.364}, "sites": [["Pr", "2c", 0.25, 0.25, 0.1613], ["O", "2a", 0.75, 0.25, 0], ["Br", "2c", 0.25, 0.25, 0.636]], "relaxed_in": "r²SCAN+rVV10", "starting_structure": "a measured one from the Crystallography Open Database"}, "ground_state": {"method": "r²SCAN+rVV10", "program": "our DFT code", "energy_above_hull_meV_per_atom": 0, "magnetic_order_without_4f_moments": "none"}, "notes_on_the_results": {"notes": ["Aligned by the mean electrostatic potential, HSE06's valence-band top lies 0.55 eV below r²SCAN+rVV10's, and its conduction-band bottom 0.22 eV above r²SCAN+rVV10's, whose gap is 4.76 eV with the supercell's settings. The 4f electrons of Pr are held in the core, so any band edge, level or trapping that they would bring is left out. Unless it is said below, a deep level stays put while those edges move, so its depth changes by that edge's shift.", "No negative state was found to be stable in the gap (though −1 misses by under 0.01 eV).", "At a charge of +1, it has 4 O at 2.07 Å and 4 Br at 3.32 to 3.35 Å, where Pr had 4 O at 2.37 Å and 4 Br at 3.27 Å, and lies 0.4 Å off the site. At a charge of 0, with one unpaired electron and 88% of the atoms' spin on one Zr, it has 4 O at 2.11 Å, where Pr had 4 O at 2.37 Å and 4 Br at 3.27 Å (of which 4 Br are now 3.50 Å away), and lies 0.5 Å off the site.", "At a charge of 0 the defect can capture a hole from the valence-band top, which frees 4.04 eV. The atoms then move, by 2.9 amu^½ Å in mass-weighted distance, and give 0.64 eV to phonons, so the emission peaks at 3.40 eV. Of that relaxation, 0.28 eV is the correction for the cell's size, mostly for the ions' polarisation beyond it. The motion and its forces are only those within the cell. By the forces that set off that motion, the phonons' mean energy is 59 meV, and so the Huang–Rhys factor is 11. That makes the band 0.46 eV wide at half its height in the cold, and 0.51 eV at 300 K. The two states' parabolas cross 4.5 eV up, which is the classical barrier to capture without light. Any error in HSE06's gap passes into these energies. Stiff modes rule the phonons' mean energy, so the Huang–Rhys factor is a lower bound. The hole is taken from its band's edge, though by this method it first traps itself in this crystal, by 0.19 eV, which would lower the zero-phonon line by as much. In our tests in GaN, this method's emission peaks were 0.15 to 0.9 eV too low.", "Br₂ and O₂ are taken as no richer than at 1000 K and 1 bar, and all else is at 0 K. With the Fermi level less than 3.03 eV above the valence-band top its energy is below zero, so it would form until it had pushed the Fermi level back.", "Only the nearest neighbours are listed, so longer bonds may be left out. HSE06 often makes so wide a gap too narrow, by a few tenths of an eV or, in the widest, by over 2 eV, so levels may lie further from one edge or both than is given, and one just inside the true gap may be missed. The edges' error also passes into the formation energies of charged states, and of those with a shallow or localised carrier."], "on_the_method": {"known_error": "Twenty donors' levels were 0.15 eV from measured ones on average, but the seven deeper than 0.1 eV were 0.4 off and the worst 1.4; formation energies were 0.5 eV off for Schottky and Frenkel pairs, nearly all in halides, and a like calculation of neutral oxygen vacancies was 0.8 eV off."}}, "run_times": {"this_property": ["Our DFT code, r²SCAN single point, 2 runs (6 atoms): 6 s (64 k-points) and 9 s (294 k-points) on 4 vCPUs (AMD EPYC).", "Our DFT code, r²SCAN single point with band energies, 3 runs (6 atoms): from 5 s (144 k-points, bands at 4 k-points) to 8 s (64 k-points, bands at 66 k-points) on 4 vCPUs (AMD EPYC), summing to 20 s.", "Our DFT code, HSE06 single point with band energies (6 atoms, 75 k-points, bands at 3 k-points): 34 s on 16 vCPUs (AMD EPYC).", "Our DFT code, r²SCAN DFPT Γ-point phonons, permittivity and Born charges with their ground state (6 atoms, 64 k-points, 64-point k-mesh for the field's response in a reduced basis, 288-point k-mesh for the sum of the electric susceptibility): 91 s on 4 vCPUs (AMD EPYC).", "pydefect, finite-size charge corrections, 11 runs: 1 to 3 s each on 4 vCPUs (AMD EPYC), summing to 29 s.", "Its runs, timed or not, include those on the perfect crystal, and any on an element, but not those behind its hull of competing phases."]}}